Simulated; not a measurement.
{"formula": "Ba3PtIn", "space_group": "C2/m", "property": "relaxed structure and formation energy", "method": {"name": "r²SCAN", "program": "our DFT code", "known_error": "On alloys and other crystals with few anions or none in our tests, it missed measured formation enthalpies by 0.05 eV per atom and volumes by 1.5% on average. Its competing phases and elements may have used any of our builds. Put on one zero, their energies agreed within 0.13 meV per atom in nine of ten, but about one magnetic run in fifty ended in another state."}, "notes": ["A learned potential took the relaxation's first steps, and DFT finished it. No distortion of lower symmetry was looked for, except any that an order of spins or orbitals brings, so the crystal may be unstable against one.", "The values with spin–orbit coupling rest on a further run, with no atom moved. All the others leave it out. In our tests on six compounds, our DFT code and VASP differed by 0.01 eV per atom on average in the coupling's effect on the formation energy.", "The hull is built from a list of measured and predicted phases of these elements, in the same method. Most of those were relaxed by a learned potential and then loosely by DFT, which in a few left the potential's cell as it was.", "In our tests the cohesive energies of 22 transition metals missed by 0.4 eV per atom on average, and a compound carries its elements' errors in proportion.", "The states at the Fermi level are averaged over about 0.1 eV.", "A label such as Ba1 counts that element's sites, in the structure's order.", "The formation energy is relative to bcc Ba, fcc Pt and tetragonal In.", "Our list of phases has no other structure of this formula, so none was compared."], "structure": {"cell": {"a": 17.51, "b": 4.682, "c": 12.522, "beta": 122.8}, "sites": [["Ba", "4i", 0.1295, 0, 0.4602], ["Ba", "4i", 0.3446, 0, 0.1911], ["Ba", "4i", 0.3696, 0, 0.8261], ["Pt", "4i", 0.2601, 0, 0.3565], ["In", "4i", 0.0576, 0, 0.9144]], "relaxed_in": "r²SCAN", "before_relaxation": {"source": "a calculated one from the Alexandria database", "space_group": "C2/m", "cell": {"a": 17.519, "b": 4.738, "c": 12.638, "beta": 123.14}, "sites": [["Ba", "4i", 0.1276, 0, 0.4604], ["Ba", "4i", 0.3423, 0, 0.1885], ["Ba", "4i", 0.3712, 0, 0.8249], ["Pt", "4i", 0.2585, 0, 0.3553], ["In", "4i", 0.0597, 0, 0.9177]]}}, "values": {"formation_energy_eV_per_atom": -0.59, "energy_above_hull_meV_per_atom": 75, "cohesive_energy_eV_per_atom": 3.43, "band_gap_eV": 0.0, "states_at_fermi_level_per_eV_per_atom": 0.69, "unenhanced_sommerfeld_coefficient_mJ_per_K2_per_mol_of_atoms": 1.63, "density_g_per_cm3": 5.56, "volume_Å3_per_atom": 43.15, "magnetic_order": "none", "formation_energy_with_spin_orbit_eV_per_atom": -0.561, "band_gap_with_spin_orbit_eV": 0.0, "states_at_fermi_level_with_spin_orbit_per_eV_per_atom": 0.7, "dimensions_of_bonding": 3, "is_polar": false, "nearest_neighbours_Å": {"Ba–Pt": 3.11, "Ba–In": 3.55}, "neighbours": {"Ba1": "3 Pt (2 at 3.11 and 1 at 3.18 Å) and 1 In at 4.01 Å", "Ba2": "1 Pt at 3.13 Å and 3 In (2 at 3.55 and 1 at 4.29 Å)", "Ba3": "2 Pt at 3.20 Å (94° apart) and 4 In (2 at 3.63 and 2 at 3.69 Å)", "Pt": "6 Ba at 3.11 to 3.20 Å [octahedron, angles 84 to 99°]", "In": "8 Ba at 3.55 to 4.29 Å and 1 In at 3.65 Å"}, "lowest_mixture_of_other_formulas": [{"formula": "Ba2Pt", "space_group": "R-3m", "share_of_atoms": 0.6, "formation_energy_eV_per_atom": -0.723, "structure_is_from": "Alexandria"}, {"formula": "BaIn", "space_group": "Cmcm", "share_of_atoms": 0.4, "formation_energy_eV_per_atom": -0.579, "structure_is_from": "the Materials Project"}], "energy_above_that_mixture_meV_per_atom": 75}, "notes_on_the_results": {"notes": ["No moments survive from a start with parallel spins. The first, coarse run had moments, which died in the relaxation."]}, "run_times": {"relaxation_and_ground_state": ["The learned potential PET-MAD, first guess at the structure, which DFT may not use (10 atoms): 15 s on 4 vCPUs (AMD EPYC).", "Our DFT code, r²SCAN single point, 2 runs (10 atoms): 16 s (80 k-points, light settings) and 35 s (30 k-points, spin-polarised) on 4 vCPUs (AMD EPYC).", "Our DFT code, r²SCAN single point (10 atoms, 80 k-points, spin-polarised, light settings): 11 s on 16 vCPUs (AMD EPYC).", "Our DFT code, r²SCAN relaxation, 3 runs (10 atoms): from 25 s (216 k-points, 5 steps) to 1.8 min (108 k-points, spin-polarised, 7 steps) on 16 vCPUs (AMD EPYC), summing to 3.7 min.", "Our DFT code, r²SCAN single point with band energies (10 atoms, 108 k-points, bands at 178 k-points): 16 s on 16 vCPUs (AMD EPYC).", "Our DFT code, r²SCAN single point with density of states (10 atoms, 54 k-points, 432-point k-mesh for the density of states): 15 s on 16 vCPUs (AMD EPYC).", "Our DFT code, r²SCAN+SOC single point with density of states (10 atoms, 54 k-points, 432-point k-mesh for the density of states): 76 s on 16 vCPUs (AMD EPYC).", "Together these used 95 vCPU-minutes."]}}